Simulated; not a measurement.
{"formula": "Ba2Mg2As2O", "space_group": "P6_3/mmc", "property": "Bader charges", "method": {"name": "r²SCAN+rVV10, with Bader's analysis of the density", "program": "our DFT code", "known_error": "In our tests on over 100 crystals, our DFT code's and VASP's mean charges of an element differed by 0.01 e in the median, and by about 0.3 e at most, in perchlorates, where our DFT code's match a calculation with all the electrons."}, "notes": ["A Bader charge is not an oxidation state: in a salt it's usually smaller, and in an alloy it also counts how the atoms share the space.", "Our own script averages the atoms' charges, and gives any maximum of the density on a bond between two like atoms of a non-metal or metalloid to those atoms.", "The remaining notes are on the crystal's structure and ground state.", "The gap in r²SCAN+rVV10 is typically 20 to 30% too narrow, by our tests."], "values": {"mean_charges_e": {"Ba": 1.36, "Mg": 1.6, "As": -2.15, "O": -1.62}, "mean_basin_volumes_Å3": {"Ba": 27.1, "Mg": 6.7, "As": 44.5, "O": 16.4}}, "structure": {"cell": {"a": 4.533, "c": 19.442}, "sites": [["Ba", "2a", 0, 0, 0], ["Ba", "2b", 0, 0, 0.25], ["Mg", "4f", "1/3", "2/3", 0.1472], ["As", "4f", "1/3", "2/3", 0.6104], ["O", "2c", "1/3", "2/3", 0.25]], "relaxed_in": "r²SCAN+rVV10", "starting_structure": "a calculated one from the Open Quantum Materials Database"}, "ground_state": {"method": "r²SCAN+rVV10", "program": "our DFT code", "energy_above_hull_meV_per_atom": 67, "magnetic_order": "none"}, "run_times": {"this_property": ["Our DFT code, r²SCAN+rVV10 single point with Bader charges (14 atoms, 128 k-points): 24 s on 4 vCPUs (AMD EPYC)."]}}